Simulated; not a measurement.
{"formula": "Hg2TeO3", "space_group": "Pma2", "property": "piezoelectric response", "method": {"name": "r²SCAN+rVV10, from the Berry phases and stresses of strained cells, the Born charges and the vibrations at Γ, at 0 K, with the response to a field in r²SCAN", "program": "dft", "known_error": "In our tests of r²SCAN on three crystals like wurtzite, d₃₃ was 2 to 20% from the measured one, and a soft crystal's coefficients, or those whose electrons' and atoms' parts largely cancel, can be much further off."}, "notes": ["The values leave out spin–orbit coupling.", "The remaining notes are on the crystal's structure and ground state.", "The gap in r²SCAN+rVV10 is typically 20 to 30% too narrow, by our tests."], "values": {"largest_longitudinal_e_C_per_m2": null, "largest_longitudinal_d_pC_per_N": null, "largest_shear_d_pC_per_N": null, "size_of_hydrostatic_d_pC_per_N": null, "largest_longitudinal_g_mV_m_per_N": null, "largest_thickness_coupling_k2_percent": null, "largest_shear_thickness_coupling_k2_percent": null, "largest_clamped_film_e31f_C_per_m2": null, "largest_harvesting_figure_GPa": null, "e_C_per_m2": null, "d_pC_per_N": null}, "structure": {"cell": {"a": 11.258, "b": 5.841, "c": 3.546}, "sites": [["Hg", "4d", 0.0605, 0.1849, 0], ["Te", "2c", 0.25, 0.5612, 0.4166], ["O", "2c", 0.25, 0.2491, 0.5208], ["O", "4d", 0.1244, 0.5339, 0.053]], "relaxed_in": "r²SCAN+rVV10", "starting_structure": "a calculated one from the Materials Project"}, "ground_state": {"method": "r²SCAN+rVV10", "program": "dft", "energy_above_hull_meV_per_atom": 46, "magnetic_order": "none"}, "notes_on_the_results": {"notes": ["No reliable coefficients were found. A vibration at Γ is imaginary, at 25i cm⁻¹, so in r²SCAN+rVV10 the crystal would distort, unless zero-point motion or heat holds it. The response to a strain is given only at a minimum. That vibration's kinetic energy is 59% Te, 29% O and 12% Hg. Moving the atoms along the vibration at 25i cm⁻¹ would lower the space group to Pm.", "The remaining notes are on the crystal's structure and ground state.", "The crystal lies 46 meV per atom above another structure of this formula, one built by analogy with a form of Hg₂SeO₃, in space group Ibam."]}, "run_times": {"this_property": ["r²SCAN+rVV10 finite-difference Γ-point phonons with their ground state (12 atoms, 64 k-points): 71 s on 16 vCPUs (AMD EPYC).", "r²SCAN DFPT permittivity and Born charges with their ground state (12 atoms, 64 k-points, further k-points of its own for the field's response): 26 s on 16 vCPUs (AMD EPYC).", "Together these used 26 vCPU-minutes."]}}